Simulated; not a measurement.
{"material": "amorphous SiO₂/largely crystalline HfO₂ with an oxide layer of 50% Ra and 50% Zr, at 10.9×10¹⁴ cations/cm²", "family": "thinner and thicker dipole layers between amorphous silica and largely crystalline hafnia", "design": {"dopant": "Ra", "codopant": "Zr", "share": 50, "cations": 12}, "added_cations_1e14_per_cm2": {"Ra": 5.44, "Zr": 5.44}, "method": "Learned potentials made this structure. NEP89 quenched the two films, and PET-MAD relaxed them, and then, with every mass set to 25 u, melted the middle of the stack at 5000 K, held it at 3200 K for 4.5 ps, cooled it to 1400 K in 9 ps and then to 100 K, and relaxed it. r²SCAN at 500 eV (PAW, Γ point, dipole correction) then relaxed it for up to 12 steps, towards 0.12 eV/Å. Atoms tagged 0 stayed where the potentials put them, and those tagged 2 moved as one body. The undoped stacks' and crystalline oxides' values were calculated beforehand in the DFT code, with the same PAW files. A threshold shift is the vacuum step of a blank, which is the same stack with a layer of HfO₂, less this stack's. The blank's layer has as many cations as this one. What HSE06 adds to the blank is taken from a blank with eight. No cell was tested for whether bonds still join the silica to the hafnia.", "check_against_measurements": "At this dose the method failed its check. With La, Al and Y, mean shifts from the blank were 0.37 V off, where predicting no shift gives 0.29, though the three came out in the measured order. From the stack with no layer, which wasn't the check's zero, they were 0.20 V off. The measured values were interpolated or scaled from other doses, and the other elements and quantities are unchecked at this one. No measured shift was compared for Ra. No measured shift was compared for Zr.", "limits": "There is no silicon channel, gate metal or fixed charge, and the layer was put at the interface by hand. The potentials have no explicit long-range electrostatics. PET-MAD's energies favour large dipoles more than r²SCAN's do, so it probably exaggerates differences between layers. The slab's free faces can set its gap. The melt's height is fixed by an assumed volume for each oxide, which the added thickness mostly repeats.", "note": "This is one small glass. Its step scatters from glass to glass by 0.6 to 1.2 V, depending on the layer, so only the mean of many is a prediction. A state's shares are as the DFT code divides it among the atoms, and another division would give other shares.", "zero_of_the_shifts": "The blank only adds HfO₂ to HfO₂, which should shift nothing, yet its vacuum step lies 0.41 ± 0.05 V from that of the stack with no layer, for an unknown cause. So the zero of these shifts is unsure by about that much, and those from the blank were mostly more negative than the measured ones.", "threshold_shift_of_all_cells_V": {"mean": -0.946, "standard_error": 0.072, "cells": 127, "mean_from_the_stack_with_no_layer": -0.534}, "r2SCAN": {"vacuum_step_hafnia_less_silica_eV": -0.998, "slab_gap_eV": 3.943, "highest_filled_state_shares": {"O": 0.93, "Si": 0.0, "Hf": 0.02, "Ra": 0.0, "Zr": 0.05}, "lowest_empty_state_shares": {"O": 0.54, "Si": 0.04, "Hf": 0.21, "Ra": 0.07, "Zr": 0.14}, "threshold_shift_V": -0.259, "largest_force_left_eV_per_angstrom": 0.105, "dopants": {"Ra": {"effective_coordination_number": 6.88, "oxygen_bond_angstrom": 2.858, "share_of_its_oxygens_on_Si": 0.23, "share_of_its_oxygens_on_Hf": 0.67}, "Zr": {"effective_coordination_number": 5.03, "oxygen_bond_angstrom": 2.063, "share_of_its_oxygens_on_Si": 0.15, "share_of_its_oxygens_on_Hf": 0.65}}, "Si_O_Si_bridges": 46, "oxygens_on_one_Si": 5, "O_O_bonds": 0}, "HSE06_on_that_structure": {"vacuum_step_hafnia_less_silica_eV": -1.102, "slab_gap_eV": 4.891}, "structure_from_the_learned_potentials": {"cell_angstrom": [10.5, 10.5, 31.0], "elements": "O Si Si O O Si Si O O Si O O Si O O O O O Si O O O O O O O O O Si O O Si O O O Si Si O O O Si O O O Si O O Si O O Si Si Si O Si O O O O Si O O Si Si Si O Si Si O O O O Hf Hf O Hf Hf O O O Hf Hf O O O O O O O O O O Hf O O O Hf Hf Hf O O O O O O Hf O Hf O O O O O O O O O Hf Hf Hf O O O Hf O O O Hf O O Hf Hf Hf O O Hf O O Hf O O Hf O Hf O O Ra O Zr O O Zr O Ra Ra O Ra O Zr O O O O O O Zr Zr O O Ra O Ra O Zr", "tags": "100010111110100100110000101010101110111100001000010111000110101000100110121112112212122212122221121221112221121211222221211111121211212222111122111111111111111111111111111111", "positions_angstrom": [[10.254, 0.1, 9.856], [2.773, 7.508, 6.047], [5.548, 6.995, 6.851], [3.584, 1.217, 7.792], [2.325, 1.264, 10.098], [3.217, 6.475, 8.558], [0.073, 4.751, 10.447], [3.422, 5.722, 12.635], [4.521, 10.219, 9.88], [4.906, 9.391, 11.242], [8.339, 2.591, 9.077], [2.497, 7.604, 7.647], [3.264, 0.843, 13.332], [8.548, 8.969, 5.889], [0.393, 4.509, 6.626], [2.688, 2.147, 12.475], [6.854, 7.806, 7.363], [10.115, 5.268, 8.989], [3.784, 1.138, 9.386], [4.556, 7.789, 11.423], [9.142, 8.653, 8.46], [6.147, 5.694, 6.09], [2.276, 0.732, 5.66], [8.913, 0.657, 7.426], [1.236, 3.642, 10.678], [10.33, 0.14, 5.282], [0.099, 1.526, 11.714], [8.212, 4.478, 7.333], [1.533, 2.106, 11.248], [4.796, 1.503, 5.51], [9.18, 4.211, 11.112], [2.027, 4.667, 6.58], [2.768, 6.704, 10.085], [8.895, 10.102, 12.247], [4.662, 2.431, 9.857], [0.05, 9.358, 8.88], [5.35, 3.872, 9.586], [4.285, 0.922, 14.613], [6.488, 9.314, 11.632], [0.595, 8.258, 12.622], [6.69, 4.342, 6.79], [7.545, 0.778, 5.166], [4.416, 7.71, 5.895], [2.776, 3.269, 6.17], [9.206, 0.68, 11.003], [5.593, 3.934, 7.933], [2.401, 5.958, 5.612], [9.656, 5.201, 7.441], [9.346, 6.672, 6.83], [8.168, 1.957, 11.652], [8.824, 0.057, 5.894], [3.861, 6.292, 11.204], [0.025, 7.636, 11.261], [0.652, 8.243, 9.913], [1.202, 10.078, 5.987], [2.55, 5.073, 8.068], [4.798, 6.534, 8.212], [1.874, 8.748, 15.723], [4.585, 5.082, 10.357], [6.364, 1.635, 5.923], [6.681, 3.93, 10.524], [6.475, 1.238, 7.505], [8.068, 3.154, 10.57], [3.366, 1.736, 6.277], [7.773, 1.135, 8.489], [0.888, 9.844, 7.578], [7.924, 8.779, 12.184], [8.456, 7.984, 7.155], [6.737, 3.186, 5.678], [7.672, 8.167, 13.675], [7.823, 0.31, 9.87], [1.851, 8.677, 5.394], [4.441, 3.616, 21.772], [4.595, 2.268, 25.408], [7.908, 2.798, 20.135], [5.949, 2.835, 18.988], [3.27, 0.642, 20.348], [2.844, 1.119, 25.832], [6.111, 4.871, 22.01], [6.397, 10.22, 22.252], [2.842, 10.185, 24.305], [6.347, 10.184, 24.303], [5.133, 3.295, 17.059], [4.595, 3.52, 23.826], [4.724, 5.724, 15.367], [6.347, 8.811, 25.773], [9.845, 8.81, 25.784], [8.106, 8.772, 23.822], [3.208, 3.133, 15.303], [2.842, 6.372, 25.834], [5.651, 2.035, 20.936], [4.595, 0.796, 24.017], [9.842, 4.93, 24.309], [8.094, 6.048, 24.014], [6.346, 1.119, 25.831], [2.981, 2.104, 21.833], [8.392, 7.299, 22.092], [4.594, 7.518, 25.405], [5.802, 6.102, 20.222], [1.086, 8.772, 23.822], [8.097, 3.522, 23.824], [6.63, 1.288, 17.873], [4.111, 7.322, 20.547], [7.966, 6.296, 20.238], [1.094, 0.799, 24.016], [2.841, 4.931, 24.312], [4.593, 6.046, 24.018], [0.891, 2.148, 21.948], [6.792, 4.878, 18.415], [6.346, 3.56, 25.779], [9.415, 10.154, 15.223], [8.097, 0.799, 24.013], [5.883, 7.571, 18.632], [0.335, 3.68, 20.885], [1.093, 3.521, 23.829], [2.84, 8.811, 25.773], [6.344, 6.37, 25.832], [8.097, 2.266, 25.407], [6.344, 4.932, 24.308], [8.25, 8.535, 15.696], [4.596, 8.771, 23.822], [9.577, 5.582, 22.155], [3.154, 9.89, 22.066], [7.645, 1.079, 21.324], [10.39, 7.269, 18.03], [9.63, 4.914, 18.716], [1.349, 1.318, 20.158], [8.096, 7.518, 25.404], [6.656, 9.682, 15.964], [9.84, 3.558, 25.783], [6.232, 4.842, 16.378], [3.837, 8.343, 18.663], [1.091, 7.519, 25.406], [2.944, 4.871, 22.218], [9.841, 6.366, 25.834], [9.845, 10.18, 24.307], [9.844, 1.115, 25.834], [1.092, 6.047, 24.018], [4.946, 8.887, 21.728], [4.62, 4.427, 19.857], [4.416, 9.788, 17.321], [9.024, 4.412, 20.502], [2.844, 3.561, 25.784], [1.094, 2.265, 25.411], [7.689, 6.491, 16.295], [0.378, 6.039, 11.382], [1.47, 7.213, 21.424], [2.358, 9.437, 19.434], [0.52, 9.328, 14.311], [4.965, 9.84, 19.909], [8.845, 7.687, 11.361], [3.742, 1.574, 16.687], [9.679, 8.446, 21.364], [9.104, 5.462, 13.806], [7.23, 1.387, 14.391], [4.154, 10.26, 12.408], [1.901, 3.877, 18.639], [4.028, 1.856, 18.85], [8.466, 6.584, 18.233], [8.252, 8.685, 17.758], [7.35, 3.92, 15.091], [1.923, 0.102, 13.781], [1.494, 5.501, 15.332], [6.399, 7.502, 21.739], [2.799, 6.873, 17.789], [3.161, 4.832, 14.5], [6.507, 9.842, 18.211], [1.939, 1.565, 17.181], [7.778, 10.397, 19.828], [4.55, 8.528, 14.861], [9.632, 1.146, 21.982], [10.41, 10.353, 18.633], [10.068, 7.582, 15.196], [1.192, 7.09, 16.561]]}, "structure_after_r2SCAN": {"cell_angstrom": [10.5, 10.5, 31.0], "elements": "O Si Si O O Si Si O O Si O O Si O O O O O Si O O O O O O O O O Si O O Si O O O Si Si O O O Si O O O Si O O Si O O Si Si Si O Si O O O O Si O O Si Si Si O Si Si O O O O Hf Hf O Hf Hf O O O Hf Hf O O O O O O O O O O Hf O O O Hf Hf Hf O O O O O O Hf O Hf O O O O O O O O O Hf Hf Hf O O O Hf O O O Hf O O Hf Hf Hf O O Hf O O Hf O O Hf O Hf O O Ra O Zr O O Zr O Ra Ra O Ra O Zr O O O O O O Zr Zr O O Ra O Ra O Zr", "tags": "100010111110100100110000101010101110111100001000010111000110101000100110121112112212122212122221121221112221121211222221211111121211212222111122111111111111111111111111111111", "positions_angstrom": [[10.234, 0.094, 9.846], [2.773, 7.508, 6.047], [5.548, 6.995, 6.851], [3.584, 1.217, 7.792], [2.292, 1.228, 10.035], [3.217, 6.475, 8.558], [0.059, 4.752, 10.445], [3.322, 5.735, 12.581], [4.498, 10.181, 9.779], [4.898, 9.368, 11.146], [8.346, 2.588, 9.058], [2.497, 7.604, 7.647], [3.276, 0.875, 13.207], [8.548, 8.969, 5.889], [0.393, 4.509, 6.626], [2.685, 2.166, 12.357], [6.854, 7.806, 7.363], [10.115, 5.268, 8.989], [3.77, 1.117, 9.377], [4.531, 7.775, 11.388], [9.142, 8.653, 8.46], [6.147, 5.694, 6.09], [2.276, 0.732, 5.66], [8.913, 0.657, 7.426], [1.214, 3.628, 10.605], [10.33, 0.14, 5.282], [0.088, 1.526, 11.677], [8.212, 4.478, 7.333], [1.512, 2.096, 11.176], [4.796, 1.503, 5.51], [9.168, 4.211, 11.099], [2.027, 4.667, 6.58], [2.741, 6.703, 10.064], [8.861, 10.083, 12.204], [4.648, 2.408, 9.86], [0.05, 9.358, 8.88], [5.327, 3.856, 9.584], [4.334, 1.053, 14.42], [6.487, 9.269, 11.442], [0.626, 8.309, 12.544], [6.69, 4.342, 6.79], [7.545, 0.778, 5.166], [4.416, 7.71, 5.895], [2.776, 3.269, 6.17], [9.182, 0.68, 10.992], [5.593, 3.934, 7.933], [2.401, 5.958, 5.612], [9.656, 5.201, 7.441], [9.346, 6.672, 6.83], [8.153, 1.947, 11.615], [8.824, 0.057, 5.894], [3.826, 6.284, 11.182], [0.034, 7.635, 11.227], [0.67, 8.226, 9.867], [1.202, 10.078, 5.987], [2.55, 5.073, 8.068], [4.798, 6.534, 8.212], [1.795, 8.726, 15.584], [4.552, 5.07, 10.334], [6.364, 1.635, 5.923], [6.673, 3.924, 10.488], [6.475, 1.238, 7.505], [8.066, 3.154, 10.551], [3.366, 1.736, 6.277], [7.773, 1.135, 8.489], [0.888, 9.844, 7.578], [7.897, 8.764, 12.069], [8.456, 7.984, 7.155], [6.737, 3.186, 5.678], [7.568, 8.128, 13.518], [7.813, 0.3, 9.846], [1.851, 8.677, 5.394], [4.283, 3.751, 21.449], [4.471, 2.47, 25.068], [7.822, 2.965, 19.778], [5.824, 3.002, 18.707], [3.026, 0.728, 19.992], [2.72, 1.322, 25.492], [5.961, 5.056, 21.714], [6.267, 10.405, 21.918], [2.718, 10.388, 23.965], [6.223, 10.386, 23.963], [4.947, 3.502, 16.853], [4.47, 3.723, 23.486], [4.477, 5.874, 15.257], [6.222, 9.013, 25.433], [9.721, 9.012, 25.444], [7.981, 8.975, 23.482], [3.017, 3.165, 15.154], [2.718, 6.574, 25.494], [5.619, 2.264, 20.684], [4.47, 0.999, 23.678], [9.718, 5.132, 23.969], [7.97, 6.251, 23.674], [6.221, 1.321, 25.491], [2.841, 2.257, 21.476], [8.262, 7.464, 21.757], [4.47, 7.721, 25.065], [5.655, 6.238, 19.955], [0.962, 8.975, 23.482], [7.973, 3.725, 23.485], [6.312, 1.424, 17.463], [3.986, 7.471, 20.281], [7.828, 6.41, 19.962], [0.969, 1.002, 23.676], [2.717, 5.134, 23.972], [4.469, 6.248, 23.679], [0.758, 2.318, 21.598], [6.662, 5.021, 18.176], [6.222, 3.763, 25.44], [9.338, 10.244, 15.094], [7.972, 1.002, 23.673], [5.721, 7.676, 18.329], [0.246, 3.848, 20.52], [0.969, 3.724, 23.489], [2.716, 9.014, 25.433], [6.22, 6.573, 25.492], [7.972, 2.469, 25.067], [6.22, 5.135, 23.968], [8.132, 8.648, 15.483], [4.471, 8.973, 23.482], [9.469, 5.754, 21.823], [3.024, 10.078, 21.751], [7.517, 1.266, 21.002], [10.219, 7.5, 17.892], [9.504, 5.076, 18.352], [1.155, 1.419, 19.853], [7.972, 7.721, 25.064], [6.516, 9.752, 15.702], [9.716, 3.761, 25.443], [6.057, 5.021, 16.168], [3.678, 8.415, 18.381], [0.967, 7.722, 25.066], [2.825, 5.052, 21.906], [9.717, 6.569, 25.494], [9.72, 10.383, 23.967], [9.72, 1.318, 25.494], [0.968, 6.249, 23.678], [4.813, 9.064, 21.4], [4.482, 4.566, 19.563], [4.257, 9.874, 17.049], [8.947, 4.562, 20.146], [2.72, 3.764, 25.444], [0.969, 2.468, 25.071], [7.565, 6.61, 16.056], [0.382, 6.036, 11.371], [1.345, 7.336, 21.075], [2.202, 9.481, 19.162], [0.47, 9.414, 14.218], [4.806, 9.977, 19.583], [8.861, 7.688, 11.274], [3.732, 1.598, 16.499], [9.507, 8.625, 20.998], [9.037, 5.539, 13.767], [7.121, 1.52, 14.364], [4.145, 10.266, 12.281], [1.834, 3.912, 18.252], [3.91, 2.007, 18.653], [8.294, 6.745, 17.985], [8.065, 8.81, 17.527], [7.133, 4.08, 14.885], [1.968, 0.108, 13.694], [1.25, 5.476, 15.282], [6.285, 7.698, 21.408], [2.623, 6.878, 17.648], [2.961, 4.88, 14.437], [6.322, 9.973, 17.901], [1.935, 1.443, 16.947], [7.588, 10.637, 19.471], [4.394, 8.568, 14.614], [9.508, 1.314, 21.683], [10.205, 10.297, 18.448], [9.97, 7.685, 15.045], [1.006, 7.133, 16.449]]}, "run_times": ["melt and quench of 2 cells with the learned potential PET-MAD, 64 runs (174 atoms): 2,303 to 6,166 s each on 4 vCPUs (AMD EPYC, Intel Xeon).", "r²SCAN relaxation, 127 runs (174 atoms): 258 to 2,136 s each on 16 vCPUs (AMD EPYC, Intel Xeon).", "HSE06 single point, 4 runs (174 atoms): 678 to 1,135 s each on 16 vCPUs (AMD EPYC)."]}